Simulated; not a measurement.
{"material": "amorphous Ta₀.₉Zn₀.₁O₂.₃₅ on 4H-SiC", "family": "amorphous insulators on GaN and silicon carbide", "design": {"channel": "4H-SiC", "host": "Ta", "guest": "Zn", "share": 0.1, "nitrogen": 0}, "what": "one periodic stack of amorphous Ta₀.₉Zn₀.₁O₂.₃₅ and 4H-SiC(0001), with two interfaces", "formula": "Ta26Zn3C120H24O80Si120", "method": "Quenched from the melt with the learned potential PET-MAD, and partly relaxed in r²SCAN with the channel's inner planes held. The barriers use this stack's line-up, HSE06 edges for the channel, and dielectric-dependent PBE0 edges for the vibrating glass. The channel is two mirrored halves, whose backs are capped with hydrogen and face each other across a gap.", "check_against_measurements": {"summary": "Barriers for holes were compared with 18 photoemission values from three groups, mostly of simple oxides on GaN. A change of insulator within one group's values was 0.63 eV off, against 1.03 eV for predicting no change, but among the metal oxides alone it was hardly better than predicting no change. Barriers for electrons failed the same check (1.6 eV off, no better than no change), and oxynitrides, the interface's own dipole and the other properties are unchecked.", "properties": {"barrier for holes": {"bar": "missed, with an error in a change of 0.63 eV, where 0.5 was allowed and predicting no change gives 1.03", "least_change_taken_as_resolved": "0.65 eV"}}, "failed": {"barrier for electrons": "an error in a change of 1.63 eV, against a bar of 0.50 and 1.60 for predicting no change"}}, "known_limit": "Against 12 measured cases on GaN and SiC, ten of this method's conduction edges were within about 0.8 eV, as often high as low. MgO's was about 3 eV too low, and that of an oxide of Al and Ti 1.5 eV too high. So a change in the barrier for electrons between insulators was no better than predicting none.", "caveats": ["By our own rule, a cell is partly crystallised if its cations' strongest Bragg peak is over half a perfect crystal's. Glassy ones have 0.15 to 0.4 of it, and some lie between.", "The hybrid's gaps of these glasses can miss those of real films by about 2 eV either way. Silica's is 9.9 eV against a measured 8.9 (Afanas'ev and Stesmans, 2000), and MgO's barriers on GaN are 2.3 eV for holes and 0.1 for electrons, against a measured 1.2 and 2.8 (Supardan and colleagues, 2019)."], "quench_ps": 13.8, "partly_crystallised": false, "strongest_bragg_peak_of_the_cations": 0.316, "barriers_ev": {"electrons": 0.175, "holes": 2.18}, "r2scan_gap_at_one_k_point_ev": 2.36, "largest_force_left_ev_angstrom": 0.089, "structure_from_learned_potential": {"lattice_angstrom": [[9.228, 5.328, 0.0], [-9.228, 5.328, 0.0], [0.0, 0.0, 45.983]], "sites_fractional": [["Si", 0.9961, 0.5002, 0.5977], ["Si", 0.1592, 0.8307, 0.5947], ["Si", 0.9984, 0.0002, 0.5935], ["Si", 0.1601, 0.3301, 0.5943], ["Si", 0.3283, 0.6624, 0.5971], ["Si", 0.3221, 0.1671, 0.5975], ["Si", 0.4934, 0.4994, 0.5952], ["Si", 0.6615, 0.8328, 0.5962], ["Si", 0.4948, 0.0048, 0.5957], ["Si", 0.6638, 0.3342, 0.5978], ["Si", 0.8319, 0.6716, 0.5953], ["Si", 0.8264, 0.1666, 0.5967], ["C", 0.1644, 0.6653, 0.5828], ["C", 0.3268, 0.0014, 0.583], ["C", 0.162, 0.167, 0.5806], ["C", 0.3278, 0.4983, 0.5816], ["C", 0.4944, 0.8337, 0.5834], ["C", 0.4954, 0.3317, 0.5838], ["C", 0.6623, 0.6669, 0.5821], ["C", 0.8286, 1.0, 0.583], ["C", 0.6634, 0.1694, 0.5821], ["C", 0.8295, 0.5013, 0.5835], ["C", 0.9958, 0.8334, 0.5804], ["C", 0.9938, 0.3323, 0.5826], ["Si", 0.1665, 0.6661, 0.5416], ["Si", 0.3323, 0.0007, 0.5416], ["Si", 0.1664, 0.1668, 0.5405], ["Si", 0.3323, 0.4998, 0.541], ["Si", 0.4987, 0.8332, 0.5417], ["Si", 0.4993, 0.3327, 0.542], ["Si", 0.666, 0.6667, 0.5412], ["Si", 0.8321, 0.0001, 0.5414], ["Si", 0.6665, 0.1678, 0.5414], ["Si", 0.8326, 0.4999, 0.5419], ["Si", 0.9992, 0.833, 0.5404], ["Si", 0.9985, 0.3331, 0.5415], ["C", 0.1667, 0.5, 0.5276], ["C", 0.3333, 0.8333, 0.5276], ["C", 0.1667, 1.0, 0.5276], ["C", 0.3333, 0.3333, 0.5276], ["C", 0.5, 0.6667, 0.5276], ["C", 0.5, 0.1667, 0.5276], ["C", 0.6667, 0.5, 0.5276], ["C", 0.8333, 0.8333, 0.5276], ["C", 0.6667, 1.0, 0.5276], ["C", 0.8333, 0.3333, 0.5276], ["C", 0.0, 0.6667, 0.5276], ["C", 0.0, 0.1667, 0.5276], ["Si", 0.1667, 0.5, 0.4864], ["Si", 0.3333, 0.8333, 0.4864], ["Si", 0.1667, 1.0, 0.4864], ["Si", 0.3333, 0.3333, 0.4864], ["Si", 0.5, 0.6667, 0.4864], ["Si", 0.5, 0.1667, 0.4864], ["Si", 0.6667, 0.5, 0.4864], ["Si", 0.8333, 0.8333, 0.4864], ["Si", 0.6667, 1.0, 0.4864], ["Si", 0.8333, 0.3333, 0.4864], ["Si", 0.0, 0.6667, 0.4864], ["Si", 0.0, 0.1667, 0.4864], ["C", 0.1667, 0.6667, 0.4727], ["C", 0.3333, 0.0, 0.4727], ["C", 0.1667, 0.1667, 0.4727], ["C", 0.3333, 0.5, 0.4727], ["C", 0.5, 0.8333, 0.4727], ["C", 0.5, 0.3333, 0.4727], ["C", 0.6667, 0.6667, 0.4727], ["C", 0.8333, 0.0, 0.4727], ["C", 0.6667, 0.1667, 0.4727], ["C", 0.8333, 0.5, 0.4727], ["C", 0.0, 0.8333, 0.4727], ["C", 0.0, 0.3333, 0.4727], ["Si", 0.1667, 0.6667, 0.4317], ["Si", 0.3333, 0.0, 0.4317], ["Si", 0.1667, 0.1667, 0.4317], ["Si", 0.3333, 0.5, 0.4317], ["Si", 0.5, 0.8333, 0.4317], ["Si", 0.5, 0.3333, 0.4317], ["Si", 0.6667, 0.6667, 0.4317], ["Si", 0.8333, 0.0, 0.4317], ["Si", 0.6667, 0.1667, 0.4317], ["Si", 0.8333, 0.5, 0.4317], ["Si", 0.0, 0.8333, 0.4317], ["Si", 0.0, 0.3333, 0.4317], ["C", 1.0, 0.5, 0.4181], ["C", 0.1667, 0.8333, 0.4181], ["C", 0.0, 0.0, 0.4181], ["C", 0.1667, 0.3333, 0.4181], ["C", 0.3333, 0.6667, 0.4181], ["C", 0.3333, 0.1667, 0.4181], ["C", 0.5, 0.5, 0.4181], ["C", 0.6667, 0.8333, 0.4181], ["C", 0.5, 1.0, 0.4181], ["C", 0.6667, 0.3333, 0.4181], ["C", 0.8333, 0.6667, 0.4181], ["C", 0.8333, 0.1667, 0.4181], ["Si", 1.0, 0.5, 0.3769], ["Si", 0.1667, 0.8333, 0.3769], ["Si", 0.0, 0.0, 0.3769], ["Si", 0.1667, 0.3333, 0.3769], ["Si", 0.3333, 0.6667, 0.3769], ["Si", 0.3333, 0.1667, 0.3769], ["Si", 0.5, 0.5, 0.3769], ["Si", 0.6667, 0.8333, 0.3769], ["Si", 0.5, 1.0, 0.3769], ["Si", 0.6667, 0.3333, 0.3769], ["Si", 0.8333, 0.6667, 0.3769], ["Si", 0.8333, 0.1667, 0.3769], ["C", 0.1667, 0.6667, 0.3632], ["C", 0.3333, 0.0, 0.3632], ["C", 0.1667, 0.1667, 0.3632], ["C", 0.3333, 0.5, 0.3632], ["C", 0.5, 0.8333, 0.3632], ["C", 0.5, 0.3333, 0.3632], ["C", 0.6667, 0.6667, 0.3632], ["C", 0.8333, 0.0, 0.3632], ["C", 0.6667, 0.1667, 0.3632], ["C", 0.8333, 0.5, 0.3632], ["C", 0.0, 0.8333, 0.3632], ["C", 0.0, 0.3333, 0.3632], ["H", 0.1667, 0.6667, 0.34], ["H", 0.3333, 0.0, 0.34], ["H", 0.1667, 0.1667, 0.34], ["H", 0.3333, 0.5, 0.34], ["H", 0.5, 0.8333, 0.34], ["H", 0.5, 0.3333, 0.34], ["H", 0.6667, 0.6667, 0.34], ["H", 0.8333, 0.0, 0.34], ["H", 0.6667, 0.1667, 0.34], ["H", 0.8333, 0.5, 0.34], ["H", 0.0, 0.8333, 0.34], ["H", 0.0, 0.3333, 0.34], ["Si", 0.9973, 0.504, 0.9999], ["Si", 0.1701, 0.8354, 0.9993], ["Si", 0.0043, 0.01, 0.9984], ["Si", 0.1661, 0.3368, 0.0001], ["Si", 0.3349, 0.6688, 0.0024], ["Si", 0.3393, 0.1787, 0.9972], ["Si", 0.4997, 0.5039, 0.0014], ["Si", 0.6697, 0.8412, 0.9994], ["Si", 0.502, 0.0004, 0.9993], ["Si", 0.6669, 0.3351, 0.0025], ["Si", 0.8355, 0.6731, 0.0005], ["Si", 0.8345, 0.1691, 0.9991], ["C", 0.1659, 0.6682, 0.0141], ["C", 0.3363, 0.0066, 0.0116], ["C", 0.1712, 0.1722, 0.0131], ["C", 0.3322, 0.5012, 0.0145], ["C", 0.5021, 0.8366, 0.0145], ["C", 0.5016, 0.3376, 0.0143], ["C", 0.6681, 0.6728, 0.0131], ["C", 0.8367, 0.0048, 0.0136], ["C", 0.6673, 0.1669, 0.0134], ["C", 0.833, 0.5046, 0.0148], ["C", 0.004, 0.8402, 0.0121], ["C", 0.9988, 0.3367, 0.0131], ["Si", 0.1661, 0.6667, 0.0549], ["Si", 0.3339, 0.0016, 0.0538], ["Si", 0.1677, 0.1674, 0.0542], ["Si", 0.3327, 0.4997, 0.0552], ["Si", 0.5008, 0.8343, 0.055], ["Si", 0.4996, 0.3335, 0.055], ["Si", 0.667, 0.668, 0.0545], ["Si", 0.8341, 0.001, 0.0545], ["Si", 0.6668, 0.166, 0.0547], ["Si", 0.8334, 0.501, 0.0552], ["Si", 0.001, 0.835, 0.0541], ["Si", 0.9996, 0.3337, 0.0544], ["C", 0.1667, 0.5, 0.0683], ["C", 0.3333, 0.8333, 0.0683], ["C", 0.1667, 1.0, 0.0683], ["C", 0.3333, 0.3333, 0.0683], ["C", 0.5, 0.6667, 0.0683], ["C", 0.5, 0.1667, 0.0683], ["C", 0.6667, 0.5, 0.0683], ["C", 0.8333, 0.8333, 0.0683], ["C", 0.6667, 1.0, 0.0683], ["C", 0.8333, 0.3333, 0.0683], ["C", 0.0, 0.6667, 0.0683], ["C", 0.0, 0.1667, 0.0683], ["Si", 0.1667, 0.5, 0.1095], ["Si", 0.3333, 0.8333, 0.1095], ["Si", 0.1667, 1.0, 0.1095], ["Si", 0.3333, 0.3333, 0.1095], ["Si", 0.5, 0.6667, 0.1095], ["Si", 0.5, 0.1667, 0.1095], ["Si", 0.6667, 0.5, 0.1095], ["Si", 0.8333, 0.8333, 0.1095], ["Si", 0.6667, 1.0, 0.1095], ["Si", 0.8333, 0.3333, 0.1095], ["Si", 0.0, 0.6667, 0.1095], ["Si", 0.0, 0.1667, 0.1095], ["C", 0.1667, 0.6667, 0.1232], ["C", 0.3333, 0.0, 0.1232], ["C", 0.1667, 0.1667, 0.1232], ["C", 0.3333, 0.5, 0.1232], ["C", 0.5, 0.8333, 0.1232], ["C", 0.5, 0.3333, 0.1232], ["C", 0.6667, 0.6667, 0.1232], ["C", 0.8333, 0.0, 0.1232], ["C", 0.6667, 0.1667, 0.1232], ["C", 0.8333, 0.5, 0.1232], ["C", 0.0, 0.8333, 0.1232], ["C", 0.0, 0.3333, 0.1232], ["Si", 0.1667, 0.6667, 0.1643], ["Si", 0.3333, 0.0, 0.1643], ["Si", 0.1667, 0.1667, 0.1643], ["Si", 0.3333, 0.5, 0.1643], ["Si", 0.5, 0.8333, 0.1643], ["Si", 0.5, 0.3333, 0.1643], ["Si", 0.6667, 0.6667, 0.1643], ["Si", 0.8333, 0.0, 0.1643], ["Si", 0.6667, 0.1667, 0.1643], ["Si", 0.8333, 0.5, 0.1643], ["Si", 0.0, 0.8333, 0.1643], ["Si", 0.0, 0.3333, 0.1643], ["C", 1.0, 0.5, 0.1778], ["C", 0.1667, 0.8333, 0.1778], ["C", 0.0, 0.0, 0.1778], ["C", 0.1667, 0.3333, 0.1778], ["C", 0.3333, 0.6667, 0.1778], ["C", 0.3333, 0.1667, 0.1778], ["C", 0.5, 0.5, 0.1778], ["C", 0.6667, 0.8333, 0.1778], ["C", 0.5, 1.0, 0.1778], ["C", 0.6667, 0.3333, 0.1778], ["C", 0.8333, 0.6667, 0.1778], ["C", 0.8333, 0.1667, 0.1778], ["Si", 1.0, 0.5, 0.219], ["Si", 0.1667, 0.8333, 0.219], ["Si", 0.0, 0.0, 0.219], ["Si", 0.1667, 0.3333, 0.219], ["Si", 0.3333, 0.6667, 0.219], ["Si", 0.3333, 0.1667, 0.219], ["Si", 0.5, 0.5, 0.219], ["Si", 0.6667, 0.8333, 0.219], ["Si", 0.5, 1.0, 0.219], ["Si", 0.6667, 0.3333, 0.219], ["Si", 0.8333, 0.6667, 0.219], ["Si", 0.8333, 0.1667, 0.219], ["C", 0.1667, 0.6667, 0.2327], ["C", 0.3333, 0.0, 0.2327], ["C", 0.1667, 0.1667, 0.2327], ["C", 0.3333, 0.5, 0.2327], ["C", 0.5, 0.8333, 0.2327], ["C", 0.5, 0.3333, 0.2327], ["C", 0.6667, 0.6667, 0.2327], ["C", 0.8333, 0.0, 0.2327], ["C", 0.6667, 0.1667, 0.2327], ["C", 0.8333, 0.5, 0.2327], ["C", 0.0, 0.8333, 0.2327], ["C", 0.0, 0.3333, 0.2327], ["H", 0.1667, 0.6667, 0.256], ["H", 0.3333, 0.0, 0.256], ["H", 0.1667, 0.1667, 0.256], ["H", 0.3333, 0.5, 0.256], ["H", 0.5, 0.8333, 0.256], ["H", 0.5, 0.3333, 0.256], ["H", 0.6667, 0.6667, 0.256], ["H", 0.8333, 0.0, 0.256], ["H", 0.6667, 0.1667, 0.256], ["H", 0.8333, 0.5, 0.256], ["H", 0.0, 0.8333, 0.256], ["H", 0.0, 0.3333, 0.256], ["O", 0.9718, 0.5052, 0.9647], ["O", 0.4085, 0.682, 0.6889], ["O", 0.4837, 0.4977, 0.9665], ["O", 0.6467, 0.6731, 0.8114], ["O", 0.031, 0.3393, 0.9125], ["O", 0.2077, 0.5139, 0.8664], ["O", 0.3386, 0.6758, 0.9671], ["Ta", 0.899, 0.6046, 0.7218], ["Ta", 0.0254, 0.4773, 0.8845], ["O", 0.6678, 0.3342, 0.6343], ["Ta", 0.0416, 0.8364, 0.8596], ["O", 0.8603, 0.3365, 0.8633], ["Ta", 0.3274, 0.0732, 0.7033], ["O", 0.3802, 0.5004, 0.9125], ["O", 0.5603, 0.1238, 0.854], ["O", 0.6262, 0.6078, 0.677], ["O", 0.9301, 0.6871, 0.6824], ["O", 0.005, 0.0055, 0.6793], ["O", 0.9431, 0.1276, 0.7284], ["O", 0.8406, 0.6914, 0.631], ["O", 0.5077, 0.8689, 0.812], ["Ta", 0.4906, 0.8485, 0.7153], ["O", 0.8352, 0.7562, 0.8713], ["Zn", 0.6926, 0.5071, 0.6537], ["O", 0.3595, 0.212, 0.9619], ["O", 0.8523, 0.4537, 0.9088], ["O", 0.2971, 0.2307, 0.6869], ["O", 0.2201, 0.6519, 0.9125], ["Ta", 0.1799, 0.4566, 0.7866], ["O", 0.0754, 0.9201, 0.8978], ["Ta", 0.1506, 0.1807, 0.6602], ["O", 0.8388, 0.3058, 0.7471], ["O", 0.2049, 0.055, 0.7339], ["O", 0.8311, 0.1614, 0.963], ["O", 0.4645, 0.7524, 0.7519], ["O", 0.9984, 0.4993, 0.6325], ["O", 0.2049, 0.2024, 0.9162], ["Ta", 0.0343, 0.1906, 0.9351], ["O", 0.648, 0.82, 0.632], ["Ta", 0.6637, 0.2314, 0.727], ["Ta", 0.3812, 0.6469, 0.8858], ["O", 0.2928, 0.173, 0.6322], ["O", 0.0177, 0.5235, 0.7126], ["O", 0.6208, 0.041, 0.7333], ["O", 0.038, 0.98, 0.8373], ["O", 0.2848, 0.0183, 0.8619], ["O", 0.1862, 0.8153, 0.8291], ["O", 0.5344, 0.1803, 0.6889], ["O", 0.6635, 0.1503, 0.9107], ["O", 0.4915, 0.5089, 0.6308], ["O", 0.5885, 0.9631, 0.6776], ["Ta", 0.8369, 0.9223, 0.7342], ["O", 0.7401, 0.8797, 0.7703], ["O", 0.4046, 0.0427, 0.8004], ["O", 0.4741, 0.1862, 0.7445], ["Ta", 0.0381, 0.7138, 0.7962], ["O", 0.3774, 0.5618, 0.7947], ["Ta", 0.5509, 0.7551, 0.7893], ["Ta", 0.3213, 0.7989, 0.9398], ["O", 0.7984, 0.2495, 0.6925], ["O", 0.5072, 0.984, 0.9635], ["O", 0.0782, 0.3047, 0.811], ["O", 0.2036, 0.9459, 0.6757], ["O", 0.8502, 0.0398, 0.917], ["O", 0.0948, 0.3226, 0.6825], ["O", 0.1306, 0.8972, 0.7792], ["Ta", 0.0135, 0.8462, 0.6573], ["O", 0.1869, 0.8225, 0.9641], ["O", 0.5042, 0.8279, 0.9172], ["O", 0.3456, 0.9694, 0.9191], ["O", 0.6815, 0.8427, 0.7108], ["O", 0.9004, 0.6835, 0.8245], ["Ta", 0.4357, 0.3823, 0.9323], ["O", 0.9075, 0.7961, 0.7304], ["O", 0.0118, 0.0012, 0.629], ["O", 0.4639, 0.2547, 0.9003], ["Ta", 0.5188, 0.6688, 0.6574], ["O", 0.8034, 0.1584, 0.6325], ["Zn", 0.1389, 0.4796, 0.6527], ["O", 0.0113, 0.0378, 0.9634], ["Ta", 0.275, 0.0704, 0.9007], ["O", 0.1321, 0.8201, 0.6295], ["O", 0.14, 0.4017, 0.7475], ["O", 0.1187, 0.5869, 0.7951], ["Ta", 0.6772, 0.9995, 0.935], ["O", 0.3508, 0.9071, 0.7158], ["Ta", 0.6894, 0.6206, 0.8485], ["O", 0.1521, 0.3306, 0.9646], ["O", 0.6365, 0.488, 0.9247], ["O", 0.399, 0.8102, 0.8637], ["Ta", 0.9884, 0.3224, 0.7178], ["O", 0.5328, 0.6334, 0.8654], ["O", 0.8389, 0.6691, 0.9646], ["O", 0.0369, 0.6519, 0.8728], ["O", 0.7185, 0.4463, 0.7185], ["Ta", 0.3975, 0.9457, 0.8365], ["Ta", 0.802, 0.4966, 0.9448], ["Ta", 0.6525, 0.1358, 0.6594], ["O", 0.6584, 0.4373, 0.8589], ["Ta", 0.3028, 0.0856, 0.7715], ["O", 0.6717, 0.3348, 0.9665], ["Ta", 0.6687, 0.2729, 0.88], ["Zn", 0.1034, 0.1476, 0.8177], ["O", 0.5041, 0.0322, 0.6306], ["O", 0.1526, 0.3191, 0.6301], ["O", 0.6766, 0.8651, 0.9642], ["O", 0.9265, 0.6132, 0.7635], ["O", 0.2613, 0.2106, 0.7894], ["O", 0.3317, 0.6406, 0.6329]]}, "structure_after_r2scan": {"lattice_angstrom": [[9.228, 5.328, 0.0], [-9.228, 5.328, 0.0], [0.0, 0.0, 45.983]], "sites_fractional": [["Si", 0.9983, 0.4992, 0.5978], ["Si", 0.162, 0.8303, 0.5944], ["Si", 0.0004, 0.9988, 0.5937], ["Si", 0.1623, 0.3288, 0.594], ["Si", 0.3305, 0.6617, 0.5971], ["Si", 0.3246, 0.1652, 0.597], ["Si", 0.4939, 0.4971, 0.595], ["Si", 0.6633, 0.8306, 0.596], ["Si", 0.4973, 0.0032, 0.5957], ["Si", 0.6663, 0.3331, 0.5981], ["Si", 0.8338, 0.6706, 0.5948], ["Si", 0.8292, 0.1652, 0.5963], ["C", 0.1659, 0.6646, 0.5829], ["C", 0.3294, 0.0001, 0.5829], ["C", 0.1637, 0.1654, 0.5806], ["C", 0.329, 0.4972, 0.5815], ["C", 0.4967, 0.833, 0.5835], ["C", 0.4974, 0.3303, 0.584], ["C", 0.6634, 0.6648, 0.5821], ["C", 0.8307, 0.9983, 0.5831], ["C", 0.6653, 0.1681, 0.5823], ["C", 0.8314, 0.5001, 0.5836], ["C", 0.9982, 0.8328, 0.5804], ["C", 0.9959, 0.3315, 0.5826], ["Si", 0.1667, 0.6659, 0.5416], ["Si", 0.3327, 0.0004, 0.5415], ["Si", 0.1665, 0.1665, 0.5405], ["Si", 0.3324, 0.4996, 0.5409], ["Si", 0.499, 0.833, 0.5418], ["Si", 0.4997, 0.3324, 0.5419], ["Si", 0.6661, 0.6662, 0.5412], ["Si", 0.8326, 0.9997, 0.5414], ["Si", 0.6668, 0.1676, 0.5414], ["Si", 0.8329, 0.4995, 0.5419], ["Si", 0.9996, 0.8331, 0.5403], ["Si", 0.9989, 0.333, 0.5415], ["C", 0.1667, 0.5, 0.5276], ["C", 0.3333, 0.8333, 0.5276], ["C", 0.1667, 1.0, 0.5276], ["C", 0.3333, 0.3333, 0.5276], ["C", 0.5, 0.6667, 0.5276], ["C", 0.5, 0.1667, 0.5276], ["C", 0.6667, 0.5, 0.5276], ["C", 0.8333, 0.8333, 0.5276], ["C", 0.6667, 1.0, 0.5276], ["C", 0.8333, 0.3333, 0.5276], ["C", 0.0, 0.6667, 0.5276], ["C", 0.0, 0.1667, 0.5276], ["Si", 0.1667, 0.5, 0.4864], ["Si", 0.3333, 0.8333, 0.4864], ["Si", 0.1667, 1.0, 0.4864], ["Si", 0.3333, 0.3333, 0.4864], ["Si", 0.5, 0.6667, 0.4864], ["Si", 0.5, 0.1667, 0.4864], ["Si", 0.6667, 0.5, 0.4864], ["Si", 0.8333, 0.8333, 0.4864], ["Si", 0.6667, 1.0, 0.4864], ["Si", 0.8333, 0.3333, 0.4864], ["Si", 0.0, 0.6667, 0.4864], ["Si", 0.0, 0.1667, 0.4864], ["C", 0.1667, 0.6667, 0.4727], ["C", 0.3333, 0.0, 0.4727], ["C", 0.1667, 0.1667, 0.4727], ["C", 0.3333, 0.5, 0.4727], ["C", 0.5, 0.8333, 0.4727], ["C", 0.5, 0.3333, 0.4727], ["C", 0.6667, 0.6667, 0.4727], ["C", 0.8333, 0.0, 0.4727], ["C", 0.6667, 0.1667, 0.4727], ["C", 0.8333, 0.5, 0.4727], ["C", 0.0, 0.8333, 0.4727], ["C", 0.0, 0.3333, 0.4727], ["Si", 0.1667, 0.6667, 0.4317], ["Si", 0.3333, 0.0, 0.4317], ["Si", 0.1667, 0.1667, 0.4317], ["Si", 0.3333, 0.5, 0.4317], ["Si", 0.5, 0.8333, 0.4317], ["Si", 0.5, 0.3333, 0.4317], ["Si", 0.6667, 0.6667, 0.4317], ["Si", 0.8333, 0.0, 0.4317], ["Si", 0.6667, 0.1667, 0.4317], ["Si", 0.8333, 0.5, 0.4317], ["Si", 0.0, 0.8333, 0.4317], ["Si", 0.0, 0.3333, 0.4317], ["C", 1.0, 0.5, 0.4181], ["C", 0.1667, 0.8333, 0.4181], ["C", 0.0, 0.0, 0.4181], ["C", 0.1667, 0.3333, 0.4181], ["C", 0.3333, 0.6667, 0.4181], ["C", 0.3333, 0.1667, 0.4181], ["C", 0.5, 0.5, 0.4181], ["C", 0.6667, 0.8333, 0.4181], ["C", 0.5, 1.0, 0.4181], ["C", 0.6667, 0.3333, 0.4181], ["C", 0.8333, 0.6667, 0.4181], ["C", 0.8333, 0.1667, 0.4181], ["Si", 1.0, 0.5, 0.3769], ["Si", 0.1667, 0.8333, 0.3769], ["Si", 0.0, 0.0, 0.3769], ["Si", 0.1667, 0.3333, 0.3769], ["Si", 0.3333, 0.6667, 0.3769], ["Si", 0.3333, 0.1667, 0.3769], ["Si", 0.5, 0.5, 0.3769], ["Si", 0.6667, 0.8333, 0.3769], ["Si", 0.5, 1.0, 0.3769], ["Si", 0.6667, 0.3333, 0.3769], ["Si", 0.8333, 0.6667, 0.3769], ["Si", 0.8333, 0.1667, 0.3769], ["C", 0.1667, 0.6667, 0.3632], ["C", 0.3333, 0.0, 0.3632], ["C", 0.1667, 0.1667, 0.3632], ["C", 0.3333, 0.5, 0.3632], ["C", 0.5, 0.8333, 0.3632], ["C", 0.5, 0.3333, 0.3632], ["C", 0.6667, 0.6667, 0.3632], ["C", 0.8333, 0.0, 0.3632], ["C", 0.6667, 0.1667, 0.3632], ["C", 0.8333, 0.5, 0.3632], ["C", 0.0, 0.8333, 0.3632], ["C", 0.0, 0.3333, 0.3632], ["H", 0.1667, 0.6667, 0.34], ["H", 0.3333, 0.0, 0.34], ["H", 0.1667, 0.1667, 0.34], ["H", 0.3333, 0.5, 0.34], ["H", 0.5, 0.8333, 0.34], ["H", 0.5, 0.3333, 0.34], ["H", 0.6667, 0.6667, 0.34], ["H", 0.8333, 0.0, 0.34], ["H", 0.6667, 0.1667, 0.34], ["H", 0.8333, 0.5, 0.34], ["H", 0.0, 0.8333, 0.34], ["H", 0.0, 0.3333, 0.34], ["Si", 0.9988, 0.5006, 0.0003], ["Si", 0.1715, 0.8318, 0.9993], ["Si", 0.0051, 0.0057, 0.9989], ["Si", 0.1666, 0.3329, 0.0002], ["Si", 0.336, 0.6652, 0.0027], ["Si", 0.3404, 0.1748, 0.9976], ["Si", 0.5012, 0.5007, 0.0014], ["Si", 0.6705, 0.8372, 1.0], ["Si", 0.5027, 0.9969, 0.9994], ["Si", 0.668, 0.3326, 0.0023], ["Si", 0.836, 0.6693, 0.0004], ["Si", 0.8348, 0.1655, 0.9994], ["C", 0.1671, 0.6654, 0.0142], ["C", 0.3369, 0.0033, 0.0115], ["C", 0.1719, 0.1689, 0.0132], ["C", 0.3332, 0.4979, 0.0144], ["C", 0.5028, 0.8335, 0.0146], ["C", 0.5029, 0.3348, 0.0143], ["C", 0.6691, 0.6695, 0.0131], ["C", 0.8374, 0.0018, 0.0138], ["C", 0.6678, 0.1645, 0.0133], ["C", 0.834, 0.5017, 0.0148], ["C", 0.0048, 0.8365, 0.012], ["C", 0.9998, 0.3336, 0.013], ["Si", 0.1661, 0.6662, 0.0549], ["Si", 0.3339, 0.001, 0.0538], ["Si", 0.1679, 0.1669, 0.0543], ["Si", 0.3328, 0.4989, 0.0551], ["Si", 0.5009, 0.8338, 0.0551], ["Si", 0.4998, 0.3331, 0.055], ["Si", 0.6671, 0.6673, 0.0546], ["Si", 0.8342, 0.0005, 0.0546], ["Si", 0.6667, 0.1655, 0.0547], ["Si", 0.8334, 0.5005, 0.0552], ["Si", 0.0011, 0.8342, 0.0541], ["Si", 0.9996, 0.333, 0.0545], ["C", 0.1667, 0.5, 0.0683], ["C", 0.3333, 0.8333, 0.0683], ["C", 0.1667, 1.0, 0.0683], ["C", 0.3333, 0.3333, 0.0683], ["C", 0.5, 0.6667, 0.0683], ["C", 0.5, 0.1667, 0.0683], ["C", 0.6667, 0.5, 0.0683], ["C", 0.8333, 0.8333, 0.0683], ["C", 0.6667, 1.0, 0.0683], ["C", 0.8333, 0.3333, 0.0683], ["C", 0.0, 0.6667, 0.0683], ["C", 0.0, 0.1667, 0.0683], ["Si", 0.1667, 0.5, 0.1095], ["Si", 0.3333, 0.8333, 0.1095], ["Si", 0.1667, 1.0, 0.1095], ["Si", 0.3333, 0.3333, 0.1095], ["Si", 0.5, 0.6667, 0.1095], ["Si", 0.5, 0.1667, 0.1095], ["Si", 0.6667, 0.5, 0.1095], ["Si", 0.8333, 0.8333, 0.1095], ["Si", 0.6667, 1.0, 0.1095], ["Si", 0.8333, 0.3333, 0.1095], ["Si", 0.0, 0.6667, 0.1095], ["Si", 0.0, 0.1667, 0.1095], ["C", 0.1667, 0.6667, 0.1232], ["C", 0.3333, 0.0, 0.1232], ["C", 0.1667, 0.1667, 0.1232], ["C", 0.3333, 0.5, 0.1232], ["C", 0.5, 0.8333, 0.1232], ["C", 0.5, 0.3333, 0.1232], ["C", 0.6667, 0.6667, 0.1232], ["C", 0.8333, 0.0, 0.1232], ["C", 0.6667, 0.1667, 0.1232], ["C", 0.8333, 0.5, 0.1232], ["C", 0.0, 0.8333, 0.1232], ["C", 0.0, 0.3333, 0.1232], ["Si", 0.1667, 0.6667, 0.1643], ["Si", 0.3333, 0.0, 0.1643], ["Si", 0.1667, 0.1667, 0.1643], ["Si", 0.3333, 0.5, 0.1643], ["Si", 0.5, 0.8333, 0.1643], ["Si", 0.5, 0.3333, 0.1643], ["Si", 0.6667, 0.6667, 0.1643], ["Si", 0.8333, 0.0, 0.1643], ["Si", 0.6667, 0.1667, 0.1643], ["Si", 0.8333, 0.5, 0.1643], ["Si", 0.0, 0.8333, 0.1643], ["Si", 0.0, 0.3333, 0.1643], ["C", 1.0, 0.5, 0.1778], ["C", 0.1667, 0.8333, 0.1778], ["C", 0.0, 0.0, 0.1778], ["C", 0.1667, 0.3333, 0.1778], ["C", 0.3333, 0.6667, 0.1778], ["C", 0.3333, 0.1667, 0.1778], ["C", 0.5, 0.5, 0.1778], ["C", 0.6667, 0.8333, 0.1778], ["C", 0.5, 1.0, 0.1778], ["C", 0.6667, 0.3333, 0.1778], ["C", 0.8333, 0.6667, 0.1778], ["C", 0.8333, 0.1667, 0.1778], ["Si", 1.0, 0.5, 0.219], ["Si", 0.1667, 0.8333, 0.219], ["Si", 0.0, 0.0, 0.219], ["Si", 0.1667, 0.3333, 0.219], ["Si", 0.3333, 0.6667, 0.219], ["Si", 0.3333, 0.1667, 0.219], ["Si", 0.5, 0.5, 0.219], ["Si", 0.6667, 0.8333, 0.219], ["Si", 0.5, 1.0, 0.219], ["Si", 0.6667, 0.3333, 0.219], ["Si", 0.8333, 0.6667, 0.219], ["Si", 0.8333, 0.1667, 0.219], ["C", 0.1667, 0.6667, 0.2327], ["C", 0.3333, 0.0, 0.2327], ["C", 0.1667, 0.1667, 0.2327], ["C", 0.3333, 0.5, 0.2327], ["C", 0.5, 0.8333, 0.2327], ["C", 0.5, 0.3333, 0.2327], ["C", 0.6667, 0.6667, 0.2327], ["C", 0.8333, 0.0, 0.2327], ["C", 0.6667, 0.1667, 0.2327], ["C", 0.8333, 0.5, 0.2327], ["C", 0.0, 0.8333, 0.2327], ["C", 0.0, 0.3333, 0.2327], ["H", 0.1667, 0.6667, 0.256], ["H", 0.3333, 0.0, 0.256], ["H", 0.1667, 0.1667, 0.256], ["H", 0.3333, 0.5, 0.256], ["H", 0.5, 0.8333, 0.256], ["H", 0.5, 0.3333, 0.256], ["H", 0.6667, 0.6667, 0.256], ["H", 0.8333, 0.0, 0.256], ["H", 0.6667, 0.1667, 0.256], ["H", 0.8333, 0.5, 0.256], ["H", 0.0, 0.8333, 0.256], ["H", 0.0, 0.3333, 0.256], ["O", 0.9746, 0.5003, 0.9649], ["O", 0.4205, 0.6769, 0.689], ["O", 0.4906, 0.4933, 0.9663], ["O", 0.6655, 0.6694, 0.8118], ["O", 0.0368, 0.33, 0.9126], ["O", 0.2182, 0.5056, 0.8672], ["O", 0.3404, 0.6685, 0.9674], ["Ta", 0.9139, 0.5974, 0.7208], ["Ta", 0.0353, 0.4695, 0.885], ["O", 0.6747, 0.3318, 0.6348], ["Ta", 0.0559, 0.8267, 0.8583], ["O", 0.8708, 0.3277, 0.8637], ["Ta", 0.3339, 0.0638, 0.7033], ["O", 0.3848, 0.4903, 0.9131], ["O", 0.5735, 0.1157, 0.8541], ["O", 0.6365, 0.6018, 0.6756], ["O", 0.9266, 0.6648, 0.6798], ["O", 0.0083, 0.9964, 0.6797], ["O", 0.9559, 0.1241, 0.728], ["O", 0.8472, 0.6933, 0.6305], ["O", 0.5282, 0.8625, 0.8116], ["Ta", 0.5052, 0.8445, 0.7145], ["O", 0.8482, 0.7475, 0.8701], ["Zn", 0.7318, 0.5133, 0.6558], ["O", 0.3634, 0.2065, 0.9622], ["O", 0.8608, 0.4488, 0.9087], ["O", 0.2981, 0.2147, 0.6865], ["O", 0.2276, 0.6444, 0.9127], ["Ta", 0.2031, 0.4509, 0.7849], ["O", 0.0846, 0.9128, 0.8961], ["Ta", 0.154, 0.1742, 0.6592], ["O", 0.8541, 0.303, 0.7464], ["O", 0.2178, 0.0504, 0.7346], ["O", 0.8301, 0.1546, 0.9632], ["O", 0.4829, 0.7512, 0.7514], ["O", 0.001, 0.4971, 0.6327], ["O", 0.2086, 0.1915, 0.916], ["Ta", 0.0411, 0.1811, 0.9352], ["O", 0.6524, 0.8151, 0.6319], ["Ta", 0.6768, 0.2252, 0.7266], ["Ta", 0.3912, 0.64, 0.8868], ["O", 0.2947, 0.166, 0.6321], ["O", 0.0338, 0.519, 0.7106], ["O", 0.6379, 0.0374, 0.733], ["O", 0.0536, 0.9694, 0.8355], ["O", 0.2991, 0.008, 0.8613], ["O", 0.2055, 0.8065, 0.8285], ["O", 0.5419, 0.174, 0.6892], ["O", 0.6707, 0.1441, 0.911], ["O", 0.4844, 0.5015, 0.6305], ["O", 0.6007, 0.9625, 0.6776], ["Ta", 0.8569, 0.9179, 0.732], ["O", 0.7615, 0.8705, 0.7686], ["O", 0.4243, 0.0338, 0.8], ["O", 0.4894, 0.1808, 0.7447], ["Ta", 0.0576, 0.7044, 0.7954], ["O", 0.4016, 0.5549, 0.792], ["Ta", 0.5726, 0.7516, 0.7881], ["Ta", 0.3267, 0.7933, 0.9403], ["O", 0.8089, 0.2457, 0.692], ["O", 0.5089, 0.9775, 0.9635], ["O", 0.1007, 0.2987, 0.8091], ["O", 0.2006, 0.9245, 0.6784], ["O", 0.8548, 0.0304, 0.9174], ["O", 0.1044, 0.3162, 0.6818], ["O", 0.1519, 0.8896, 0.7791], ["Ta", 0.017, 0.8389, 0.6572], ["O", 0.1911, 0.8173, 0.964], ["O", 0.5093, 0.8194, 0.9177], ["O", 0.3506, 0.9618, 0.9186], ["O", 0.6974, 0.8382, 0.71], ["O", 0.9196, 0.672, 0.8236], ["Ta", 0.4434, 0.3747, 0.9328], ["O", 0.925, 0.7886, 0.7281], ["O", 0.0162, 0.9981, 0.6295], ["O", 0.4716, 0.246, 0.8999], ["Ta", 0.526, 0.66, 0.6565], ["O", 0.8103, 0.1561, 0.6322], ["Zn", 0.1472, 0.4804, 0.6518], ["O", 0.0136, 0.0302, 0.9637], ["Ta", 0.2837, 0.0637, 0.8996], ["O", 0.1398, 0.8236, 0.6295], ["O", 0.1568, 0.3972, 0.7459], ["O", 0.1418, 0.5804, 0.7942], ["Ta", 0.684, 0.9939, 0.9357], ["O", 0.3649, 0.9022, 0.7167], ["Ta", 0.6974, 0.6114, 0.8489], ["O", 0.1541, 0.3228, 0.9645], ["O", 0.6421, 0.481, 0.9239], ["O", 0.4155, 0.801, 0.8632], ["Ta", 0.0011, 0.3179, 0.7171], ["O", 0.5434, 0.6239, 0.8668], ["O", 0.8392, 0.6631, 0.9645], ["O", 0.0508, 0.6457, 0.8725], ["O", 0.7315, 0.4423, 0.7187], ["Ta", 0.4151, 0.9372, 0.8361], ["Ta", 0.8087, 0.4936, 0.9448], ["Ta", 0.6597, 0.1337, 0.6586], ["O", 0.6688, 0.4276, 0.8587], ["Ta", 0.322, 0.0796, 0.7717], ["O", 0.6749, 0.3333, 0.9663], ["Ta", 0.6798, 0.2665, 0.88], ["Zn", 0.1177, 0.1382, 0.8166], ["O", 0.5077, 0.0295, 0.6309], ["O", 0.1566, 0.3155, 0.6298], ["O", 0.679, 0.8582, 0.9646], ["O", 0.9474, 0.6088, 0.7623], ["O", 0.2843, 0.2057, 0.7902], ["O", 0.3351, 0.6418, 0.6329]]}, "definitions": "The barrier for holes is the channel's valence edge less the insulator's, and that for electrons is the insulator's conduction edge less the channel's. By our own rule, the glass's valence edge passes over one filled level for every 20 anions, which in oxides usually puts it 0.2 to 0.7 eV under the highest, and with nitrogen can put it further. Its conduction edge passes over up to as many empty levels that are spread over fewer than ten atoms.", "run_times": ["r²SCAN and HSE06 on the channel's crystal (8 atoms): 8 s on 16 vCPUs (Intel Xeon).", "melt, quench and vibrations of the glass with PET-MAD, 6 runs (97 atoms): 1,126 to 2,137 s each on 4 vCPUs (AMD EPYC, Intel Xeon).", "r²SCAN relaxation of the glass in the DFT code, 6 runs (97 atoms): 200 to 840 s each on 16 vCPUs (Intel Xeon).", "levels of the glass in the DFT code, once with HSE06 and twice with dielectric-dependent PBE0, 6 runs (97 atoms): 305 to 624 s each on 16 vCPUs (Intel Xeon).", "melt and quench of the insulator on the channel with PET-MAD, 10 runs (277 atoms): 1,338 to 4,144 s each on 16 vCPUs (AMD EPYC).", "r²SCAN relaxation of the stack in the DFT code, 10 runs (373 atoms): 227 to 545 s each on 16 vCPUs (Intel Xeon)."]}